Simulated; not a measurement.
{"formula": "Ba6PtSb2N", "space_group": "P2_1/c", "property": "Mössbauer parameters", "of": {"nucleus": "121Sb"}, "method": {"name": "r²SCAN+rVV10", "program": "dft", "known_error": "In our tests its isomer shifts missed 16 measured ones by 0.5 mm/s on average, and its quadrupole couplings missed 83 measured ones of various elements, three of them Sb's, by 10% in the median."}, "notes": ["The parameters are for atoms at rest. Velocities are for the γ ray of 37.13 keV. The coupling is eQVzz, for the ground level's tabulated quadrupole moment Q of −543 mb (Stone, IAEA, INDC(NDS)-0833, 2021).", "The hyperfine field rests on the calculated magnetic order, leaves out its orbital and dipolar parts, and isn't given as a value. At Sb in Pd₂MnSb it was 15% too large (Phys. Rev. C 13, OSTI 7362589).", "The isomer shift is against InSb, from the density at the nucleus by a straight line that is fitted to the measured shifts of 16 sites. In our tests that line put InSb itself at +0.47 mm/s, and not at zero. How well it ranks similar crystals hasn't been tested.", "Spin–orbit coupling is left out, which can move the gradients at and beside Pt and Sb. In our tests it moved some heavy elements' by next to nothing, and Bi's in Bi₂Se₃ by over half.", "The gradients are those of the magnetic state, whose order, uneven filling of the orbitals or slight distortion can give a site a gradient or an asymmetry that the structure's symmetry forbids."], "caution": "The crystal's structure or ground state is in some doubt; see the notes after the results.", "structure": {"cell": {"a": 7.748, "b": 8.415, "c": 13.7, "beta": 124.52}, "sites": [["Ba", "4e", 0.1639, 0.1842, 0.4561], ["Ba", "4e", 0.2803, 0.7128, 0.4572], ["Ba", "4e", 0.3495, 0.0246, 0.265], ["Pt", "2a", 0, 0, 0], ["Sb", "4e", 0.2207, 0.0732, 0.7508], ["N", "2d", 0.5, 0, 0.5]], "relaxed_in": "r²SCAN+rVV10", "starting_structure": "a calculated one from the Alexandria database"}, "values": {"sites": {"Sb": {"isomer_shift_mm_per_s": 0.98, "quadrupole_coupling_mm_per_s": 1.71, "Vzz_1e21_V_per_m2": -3.91, "asymmetry": 0.6, "Vzz_axis": "at 20° to its shortest bond (to Ba)", "contact_hyperfine_field_T": null}}}, "ground_state": {"method": "r²SCAN+rVV10", "program": "dft", "energy_above_hull_meV_per_atom": 91, "magnetic_order": "ferromagnetic", "kind_of_order_is_decided_in_this_method": false}, "notes_on_the_results": {"notes": ["At Sb the calculation gives a contact hyperfine field of +5.1 T, counted as positive along the crystal's net spin moment.", "By Löwdin's projections, Sb's valence shell holds 1.54 s and 3.94 p electrons, of which the p orbital along the axis of Vzz holds 1.31 electrons, and the two across it 1.31 each on average. These counts move charge from anions to cations, so they compare only between sites with like neighbours, and to about 0.03 electron. In our tests an imbalance of under 0.2 electron followed the gradient poorly. In a few test crystals an s electron was worth about −19 mm/s of shift, and a p electron +1.", "The remaining notes are on the crystal's structure and ground state.", "The magnetic order is undecided, since the lowest states are too close to rank with confidence. DFT often gives a metal weak moments that the real one lacks, so this one's may not be real."]}, "run_times": {"this_property": ["r²SCAN+rVV10 single point with electric field gradients, 2 runs (20 atoms, spin-polarised): 75 s (126 k-points) and 4.2 min (280 k-points) on 16 vCPUs.", "r²SCAN+rVV10 single point (20 atoms, 126 k-points, spin-polarised): 79 s on 16 vCPUs (AMD EPYC).", "Together these used 1.8 vCPU-hours."]}}